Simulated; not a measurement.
{"formula": "Ca2Ag2BiSb", "space_group": "Pm", "property": "Mössbauer parameters", "of": {"nucleus": "121Sb"}, "method": {"name": "r²SCAN+rVV10", "program": "dft", "known_error": "In our tests its isomer shifts missed 16 measured ones by 0.5 mm/s on average, and its quadrupole couplings missed 83 measured ones of various elements, three of them Sb's, by 10% in the median."}, "notes": ["The parameters are for atoms at rest. Velocities are for the γ ray of 37.13 keV. The coupling is eQVzz, for the ground level's tabulated quadrupole moment Q of −543 mb (Stone, IAEA, INDC(NDS)-0833, 2021). A site's number counts its element's sites in the structure's order.", "The isomer shift is against InSb, from the density at the nucleus by a straight line that is fitted to the measured shifts of 16 sites. In our tests that line put InSb itself at +0.47 mm/s, and not at zero. How well it ranks similar crystals hasn't been tested.", "Spin–orbit coupling is left out, which can move the gradients at and beside Bi and Sb. In our tests it moved some heavy elements' by next to nothing, and Bi's in Bi₂Se₃ by over half."], "caution": "Some of these results are doubtful; see the notes after them.", "values": {"sites": {"Sb1": {"isomer_shift_mm_per_s": 1.14, "quadrupole_coupling_mm_per_s": 0.41, "Vzz_1e21_V_per_m2": -0.94, "asymmetry": 0.58, "Vzz_axis": "at 48° to its shortest bond (to Ag)"}, "Sb2": {"isomer_shift_mm_per_s": 1.11, "quadrupole_coupling_mm_per_s": 0.34, "Vzz_1e21_V_per_m2": -0.77, "asymmetry": 0.23, "Vzz_axis": "at 40° to its shortest bond (to Ag)"}, "Sb3": {"isomer_shift_mm_per_s": 1.11, "quadrupole_coupling_mm_per_s": 0.18, "Vzz_1e21_V_per_m2": -0.41, "asymmetry": 0.09, "Vzz_axis": "at 42° to its shortest bond (to Ag)"}, "Sb4": {"isomer_shift_mm_per_s": 1.11, "quadrupole_coupling_mm_per_s": 0.27, "Vzz_1e21_V_per_m2": -0.62, "asymmetry": 0.19, "Vzz_axis": "at 28° to its shortest bond (to Ag)"}}, "mean_isomer_shift_mm_per_s": 1.12}, "structure": {"cell": {"a": 11.813, "b": 4.823, "c": 11.813, "beta": 109.46}, "sites": [["Ca", "1a", 0, 0, 0], ["Ca", "1a", 0.2461, 0, 0.7433], ["Ca", "1a", 0.4956, 0, 0.4958], ["Ca", "1a", 0.7438, 0, 0.2469], ["Ca", "1b", 0.1212, 0.5, 0.3713], ["Ca", "1b", 0.3733, 0.5, 0.1211], ["Ca", "1b", 0.6187, 0.5, 0.8687], ["Ca", "1b", 0.8722, 0.5, 0.6248], ["Ag", "1a", 0.0015, 0, 0.7524], ["Ag", "1a", 0.2491, 0, 0.4944], ["Ag", "1a", 0.4952, 0, 0.2498], ["Ag", "1a", 0.7467, 0, 0.9963], ["Ag", "1b", 0.1273, 0.5, 0.1229], ["Ag", "1b", 0.3659, 0.5, 0.8663], ["Ag", "1b", 0.6173, 0.5, 0.6166], ["Ag", "1b", 0.8667, 0.5, 0.3727], ["Bi", "1a", 0.4951, 0, 0.9955], ["Bi", "1a", 0.7463, 0, 0.7459], ["Bi", "1a", 0.9963, 0, 0.4974], ["Bi", "1b", 0.8723, 0.5, 0.1222], ["Sb", "1a", 0.2475, 0, 0.2468], ["Sb", "1b", 0.1222, 0.5, 0.8729], ["Sb", "1b", 0.3704, 0.5, 0.6196], ["Sb", "1b", 0.62, 0.5, 0.3712]], "relaxed_in": "r²SCAN+rVV10", "starting_structure": "a calculated one from the Open Quantum Materials Database"}, "ground_state": {"method": "r²SCAN+rVV10", "program": "dft", "energy_above_hull_meV_per_atom": 51, "magnetic_order": "none"}, "notes_on_the_results": {"notes": ["At Sb3, a coarser mesh of k-points changes the quadrupole coupling by 0.01 mm/s.", "By Löwdin's projections, Sb1's valence shell holds 1.64 s and 4.14 p electrons, of which the p orbital along the axis of Vzz holds 1.38 electrons, and the two across it 1.38 each on average; Sb2's valence shell holds 1.65 s and 4.14 p electrons, of which the p orbital along the axis of Vzz holds 1.38 electrons, and the two across it 1.38 each on average; Sb4's valence shell holds 1.64 s and 4.14 p electrons, of which the p orbital along the axis of Vzz holds 1.38 electrons, and the two across it 1.38 each on average. These counts move charge from anions to cations, so they compare only between sites with like neighbours, and to about 0.03 electron. In our tests an imbalance of under 0.2 electron followed the gradient poorly. In a few test crystals an s electron was worth about −19 mm/s of shift, and a p electron +1.", "The remaining notes are on the crystal's structure and ground state.", "The ground state's bands, in r²SCAN+rVV10, touch or overlap only slightly, and that functional can close a real gap.", "Spin–orbit coupling takes the ground state's density of states at the Fermi level from 0.00 to 0.02 per eV per atom."]}, "run_times": {"this_property": ["r²SCAN+rVV10 single point with electric field gradients, 2 runs (24 atoms): 70 s (144 k-points) and 1.9 min (330 k-points) on 16 vCPUs (AMD EPYC).", "r²SCAN+rVV10 single point (24 atoms, 144 k-points): 1.9 min on 16 vCPUs (Intel Xeon).", "Together these used 79 vCPU-minutes."]}}